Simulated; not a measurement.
{"formula": "YBiO4", "space_group": "P2/c", "property": "lattice thermal conductivity", "of": {"temperature_K": 600}, "method": {"name": "the phonons' Boltzmann equation with three-phonon, four-phonon and isotope scattering, and wave-like tunnelling between branches, on forces from r²SCAN", "program": "The DFT code, phono3py 4.13 and FourPhonon 1.3, with our own scripts for the force constants", "known_error": "In our test of r²SCAN near 300 K on 7 crystals with such strongly damped phonons, it was typically a factor of 1.4 from the measured value, and mostly too low."}, "notes": ["The crystal is taken as perfectly ordered, and any mixing of its elements on one kind of site, as in a solid solution, would usually lower the conductivity, and greatly if their masses differ widely.", "The conductivity is a mean over directions, for the perfect lattice as it is at 0 K, whether or not that survives to this temperature.", "The force constants were fitted to the forces in 118 randomly displaced supercells, with Born charges found by perturbation theory with r²SCAN.", "The strongest bonds set the cubic forces' share, which says little of a loosely held atom.", "The carriers' medians are weighted by the heat that each mode carries, and that of the free path needn't be the product of the other two. These medians follow whichever modes still carry the heat, so more scattering can raise them.", "Branches are counted from the lowest at each wavevector.", "The phonons' mesh has 729 wavevectors, and a listed mode's share of the heat is that of all its equivalent wavevectors together. The modes nearest Γ also stand for the longer waves that the mesh misses, so their shares, and those of the lowest frequencies, depend on the mesh.", "Tunnelling between branches is in the conductivity, and is left out of the shares of the heat and of the medians.", "The grains' walls are taken to scatter every phonon. The values by axis within one grain have the bulk crystal's tunnelling.", "An element's sites are numbered in the order in which the structure lists them.", "Wavevectors q are in the reciprocal axes of the conventional cell.", "The vibrations are calculated without spin–orbit coupling, which can shift them with such heavy atoms.", "The remaining notes are on the crystal's structure and ground state.", "The gap in r²SCAN is typically 20 to 30% too narrow, by our tests."], "caution": "Some of these results are doubtful; see the notes after them.", "structure": {"cell": {"a": 5.251, "b": 5.509, "c": 5.469, "beta": 94.39}, "sites": [["Y", "2e", 0, 0.2341, 0.25], ["Bi", "2f", 0.5, 0.7147, 0.25], ["O", "4g", 0.2442, 0.0593, 0.5709], ["O", "4g", 0.2529, 0.4508, 0.9779]], "relaxed_in": "r²SCAN", "starting_structure": "a calculated one, made by putting other elements into a structure from the Materials Project or the Crystallography Open Database and relaxing it with the learned potential PET-OMat"}, "values": {"conductivity_W_per_m_K": 2.0, "conductivity_by_axis_W_per_m_K": {"a": 2.3, "b": 1.6, "c": 2.1}, "principal_conductivities_W_per_m_K": [1.6, 2.0, 2.4], "isotopically_pure_conductivity_W_per_m_K": 2.0, "conductivity_in_100_nm_grains_W_per_m_K": 1.7, "conductivity_by_axis_within_one_100_nm_grain_W_per_m_K": {"a": 1.9, "b": 1.4, "c": 1.9}, "frequency_below_which_heat_is_carried_in_100_nm_grains_cm-1": {"50%": 82, "90%": 392}, "percent_of_heat_by_the_lowest_three_branches_in_100_nm_grains": 55, "lattice_thermal_diffusivity_mm2_per_s": 0.67, "isochoric_heat_capacity_MJ_per_m3_K": 2.96, "heat_carriers": {"median_free_path_nm": 4.4, "median_speed_km_per_s": 2.5, "median_lifetime_ps": 1.9, "percent_of_heat_capacity_that_carries_half_the_heat": 1.4}, "frequency_below_which_heat_is_carried_cm-1": {"50%": 65, "90%": 363}, "percent_of_heat_by_frequency_cm-1": {"0 to 50": 40, "50 to 100": 23, "100 to 150": 12, "150 to 200": 6, "200 to 250": 2, "250 to 300": 3, "300 to 350": 3, "350 to 400": 3, "400 to 450": 3, "over 450": 5}, "percent_of_heat_by_branch": {"1": 13, "2": 22, "3": 27, "4": 4, "5": 3, "6": 2, "7 to 36": 29}, "modes_that_carry_the_most_heat": [{"branch": 3, "at": "q = (1/9, 0, 0)", "equivalent_wavevectors": 2, "frequency_cm-1": 43, "speed_km_per_s": 6.0, "lifetime_ps": 26, "percent_of_heat": 8.9}, {"branch": 3, "at": "q = (0, 0, 1/9)", "equivalent_wavevectors": 2, "frequency_cm-1": 39, "speed_km_per_s": 5.5, "lifetime_ps": 13, "percent_of_heat": 3.7}, {"branch": 2, "at": "q = (1/9, 1/9, 0)", "equivalent_wavevectors": 4, "frequency_cm-1": 31, "speed_km_per_s": 3.0, "lifetime_ps": 18, "percent_of_heat": 2.6}, {"branch": 3, "at": "q = (0, 1/9, 0)", "equivalent_wavevectors": 2, "frequency_cm-1": 35, "speed_km_per_s": 5.0, "lifetime_ps": 11, "percent_of_heat": 2.3}, {"branch": 2, "at": "q = (0, 1/9, 1/9)", "equivalent_wavevectors": 4, "frequency_cm-1": 29, "speed_km_per_s": 3.1, "lifetime_ps": 12, "percent_of_heat": 1.8}, {"branch": 3, "at": "q = (0, 1/9, 1/9)", "equivalent_wavevectors": 4, "frequency_cm-1": 47, "speed_km_per_s": 4.6, "lifetime_ps": 5.3, "percent_of_heat": 1.7}, {"branch": 2, "at": "q = (1/9, 0, −1/9)", "equivalent_wavevectors": 2, "frequency_cm-1": 30, "speed_km_per_s": 3.0, "lifetime_ps": 18, "percent_of_heat": 1.4}, {"branch": 3, "at": "q = (1/9, 1/9, 0)", "equivalent_wavevectors": 4, "frequency_cm-1": 51, "speed_km_per_s": 5.0, "lifetime_ps": 3.3, "percent_of_heat": 1.3}], "heat_capacity_weighted_anharmonic_linewidth_percent_of_frequency": 6.2, "cubic_forces_at_classical_thermal_displacements_percent_of_harmonic": 22, "four_phonon_percent_of_heat_carrying_phonons_scattering": 12, "tunnelling_percent_of_conductivity": 25}, "ground_state": {"method": "r²SCAN", "program": "dft", "energy_above_hull_meV_per_atom": 0, "magnetic_order": "none"}, "notes_on_the_results": {"notes": ["The direction of the lowest principal value lies along b.", "The conductivity would be 11% higher without four-phonon scattering, and 1% lower in the relaxation-time approximation.", "Our own correction for the longest sound waves, which phono3py's mesh samples poorly, gives 10% of the conductivity.", "Tunnelling isn't calculated again for the mean values without four-phonon scattering, with one isotope of each element and in grains, but is held at 0.49 W/(m K).", "By the fitted force constants, the lowest optical mode at Γ is 87 cm⁻¹, moving the atoms mostly along b, with 71% of its kinetic energy on Bi, 19% on O (12% on O2) and 11% on Y; and the lowest mode of the waves that double the cell, at q = (1/2, 0, 0), is 46 cm⁻¹, with 34% of its kinetic energy on Y, 34% on Bi and 32% on O (18% on O2 and 13% on O1).", "At 600 K its phonons are strongly damped. Heat then also shifts their frequencies, which is left out, and can change the value by a third or more.", "A separate calculation of its harmonic spectrum, by frozen waves, found no imaginary mode at its own wavevectors."]}, "run_times": {"this_property": ["Drawing of randomly displaced supercells: 2 s on 4 vCPUs (AMD EPYC).", "r²SCAN single point, 118 runs: from 9 s (48 atoms, 12 k-points) to 23 s (60 atoms, 18 k-points) on 16 vCPUs (AMD EPYC), summing to 28 min.", "r²SCAN single point, 4 runs (36 atoms): from 12 s to 21 s (both of those: 9 k-points) on 4 vCPUs (AMD EPYC), summing to 73 s.", "r²SCAN DFPT permittivity and Born charges with their ground state (12 atoms, 150 k-points, further k-points of its own for the field's response): 91 s on 16 vCPUs (AMD EPYC).", "phono3py and FourPhonon, phonon Boltzmann transport with three-phonon scattering and randomly sampled four-phonon processes, after a fit of force constants to given forces (12 atoms, 729 three-phonon q-points): 6.0 min on 16 vCPUs (Intel Xeon).", "Together these used 9.5 vCPU-hours."]}}